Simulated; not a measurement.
{"material": "amorphous SiO₂/largely crystalline HfO₂ with an oxide layer of 75% Al and 25% Eu", "family": "dipole layers between amorphous silica and largely crystalline hafnia", "design": {"dopant": "Eu", "codopant": "Al", "share": 75}, "added_cations_1e14_per_cm2": {"Al": 5.44, "Eu": 1.81}, "method": "Learned potentials made this structure. NEP89 quenched the two films, and PET-MAD relaxed them, and then, with every mass set to 25 u, melted the middle of the stack at 5000 K, held it at 3200 K for 4.5 ps, cooled it to 1400 K in 9 ps and then to 100 K, and relaxed it. r²SCAN in VASP at 420 eV (PAW, Γ point, dipole correction) then relaxed it for up to 12 steps, towards 0.12 eV/Å. Atoms tagged 0 stayed where the potentials put them, and those tagged 2 moved as one body. A threshold shift is the vacuum step of a blank, which is the same stack with a layer of HfO₂, less this stack's. The learned potential is poor for open 4f shells, so it melted Y in place of Eu, and only the DFT relaxation tells the two apart. There Eu is trivalent, with its 4f electrons held in the core, so their levels are left out of the gap. Our DFT code has no PAW file of Eu, Gd or Yb with 4f in the core, so VASP calculated these cells. The undoped ones are our DFT code's.", "check_against_measurements": "This method missed its check: for six elements, differences between mean shifts were 0.32 V off, where 0.25 was allowed and predicting no change gives 0.44. That supports a large change's direction, and not its size. The other quantities are unchecked. Measured with Al alone, in other stacks: +40 mV for each 10¹⁴/cm² (Suarez-Segovia et al., IEEE Electron Device Letters), and +0.12 V for 0.56 nm of its oxide (Zheng et al., IEEE Transactions on Electron Devices, 2022). No measured shift was compared for Eu.", "limits": "There is no silicon channel, gate metal or fixed charge, and the layer was put at the interface by hand. The potentials have no explicit long-range electrostatics. PET-MAD's energies favour large dipoles more than r²SCAN's do, so it probably exaggerates differences between layers. The slab's free faces can set its gap. The melt's height is fixed by an assumed volume for each oxide, which the added thickness mostly repeats.", "note": "This is one small glass. Its step scatters from glass to glass by 0.6 to 1.2 V, depending on the layer, so only the mean of many is a prediction. A state's shares are of its weight inside VASP's PAW spheres, and another division would give other shares.", "zero_of_the_shifts": "The blank only adds HfO₂ to HfO₂, which should shift nothing, yet its vacuum step lies 0.26 ± 0.05 V from that of the stack with no layer, for an unknown cause. So the zero of these shifts is unsure by about that much, and those from the blank were mostly more negative than the measured ones.", "threshold_shift_of_all_cells_V": {"mean": 0.061, "standard_error": 0.088, "cells": 125, "mean_from_the_stack_with_no_layer": 0.329}, "r2SCAN": {"vacuum_step_hafnia_less_silica_eV": -1.153, "slab_gap_eV": 3.788, "highest_filled_state_shares": {"O": 0.98, "Si": 0.0, "Hf": 0.01, "Eu": 0.0, "Al": 0.01}, "lowest_empty_state_shares": {"O": 0.15, "Si": 0.0, "Hf": 0.85, "Eu": 0.0, "Al": 0.0}, "threshold_shift_V": -0.549, "largest_force_left_eV_per_angstrom": 0.097, "dopants": {"Al": {"effective_coordination_number": 4.1, "oxygen_bond_angstrom": 1.789, "share_of_its_oxygens_on_Si": 0.33, "share_of_its_oxygens_on_Hf": 0.5}, "Eu": {"effective_coordination_number": 2.91, "oxygen_bond_angstrom": 2.153, "share_of_its_oxygens_on_Si": 0.4, "share_of_its_oxygens_on_Hf": 0.0}}, "Si_O_Si_bridges": 43, "oxygens_on_one_Si": 10, "O_O_bonds": 0}, "structure_from_the_learned_potentials": {"cell_angstrom": [10.5, 10.5, 29.0], "elements": "O O O O O Si Si Si Si O Si Si O O O O O O O O Si Si O O Si Si O O O O Si O O Si Si O O Si O O Si Si Si Si O Si O O O O O O Si Si O O O Si O O O O O Si O O O O O Si O O Hf O Hf Hf Hf Hf O O O O O O O O O O O Hf O O O O O O O O O O O O O O Hf Hf Hf O O O O O Hf Hf Hf O O O O O Hf Hf Hf Hf Hf Hf O Hf O Hf Hf O O O O O Hf Hf O O Hf O O O Eu O Al Al O Al O O O Al Al O O Eu O Al O O O O", "tags": "01101001111001001110010101100011110000111111101110000111000000000011100122111121112121122122212112121221121221212121121212212222112211112122211211111111111111111111", "positions_angstrom": [[1.5, 6.109, 8.802], [9.847, 1.54, 12.046], [0.976, 9.97, 11.6], [9.453, 1.032, 5.475], [10.093, 7.096, 13.177], [4.208, 8.184, 6.48], [9.647, 2.476, 6.27], [9.276, 7.703, 11.965], [1.961, 9.852, 10.305], [3.537, 9.609, 10.762], [7.576, 4.065, 9.812], [3.072, 6.487, 8.668], [7.533, 4.379, 8.171], [10.038, 3.86, 13.002], [8.498, 3.562, 5.856], [2.8, 2.696, 7.794], [2.011, 0.958, 9.926], [1.204, 3.303, 11.093], [2.958, 5.102, 12.014], [9.347, 2.106, 7.833], [7.524, 4.675, 6.585], [10.151, 3.132, 11.594], [7.769, 8.031, 7.914], [3.062, 7.712, 12.687], [6.704, 9.218, 7.943], [0.411, 7.338, 9.121], [9.053, 9.415, 12.118], [3.265, 4.152, 5.71], [8.193, 6.123, 6.2], [9.105, 8.671, 5.674], [2.592, 3.537, 11.979], [3.884, 2.747, 11.241], [9.348, 0.317, 9.921], [5.451, 2.289, 11.444], [9.963, 10.041, 5.986], [0.976, 9.902, 5.467], [5.645, 8.907, 6.758], [2.952, 1.328, 8.658], [5.625, 0.64, 11.21], [2.375, 2.99, 13.47], [6.776, 5.969, 11.95], [3.671, 6.544, 11.784], [9.955, 0.077, 11.404], [2.867, 1.389, 16.385], [9.942, 7.336, 10.46], [2.338, 2.895, 6.237], [5.87, 2.374, 12.992], [3.603, 6.769, 10.158], [7.123, 5.471, 10.433], [3.351, 7.867, 7.833], [0.69, 3.065, 6.105], [9.98, 10.101, 7.608], [4.397, 5.188, 6.348], [4.916, 10.234, 10.077], [5.891, 9.162, 9.383], [7.061, 4.809, 12.996], [5.934, 4.643, 6.145], [2.359, 10.478, 6.082], [3.961, 5.355, 7.916], [3.424, 9.337, 5.66], [2.252, 0.192, 7.714], [2.692, 1.472, 5.487], [4.458, 0.77, 8.922], [8.807, 7.499, 6.807], [10.143, 7.243, 7.67], [4.354, 6.725, 5.733], [1.319, 8.7, 9.377], [9.046, 3.58, 10.432], [6.453, 2.963, 10.325], [9.003, 0.622, 8.39], [7.481, 0.161, 7.96], [1.29, 5.368, 14.876], [3.957, 5.004, 23.104], [5.107, 3.254, 23.529], [8.179, 8.54, 19.445], [5.202, 3.354, 17.366], [0.241, 6.825, 17.94], [0.191, 10.271, 18.309], [10.357, 3.263, 23.533], [1.527, 10.341, 19.853], [6.785, 6.793, 19.766], [1.581, 6.767, 19.815], [2.665, 3.261, 23.48], [9.878, 7.08, 16.077], [5.428, 5.005, 21.715], [9.2, 4.736, 17.583], [9.308, 10.268, 19.763], [5.427, 8.506, 21.713], [10.354, 10.262, 23.528], [5.567, 10.273, 18.209], [7.912, 10.261, 23.479], [7.954, 8.51, 21.521], [5.428, 1.508, 21.71], [2.598, 0.322, 15.267], [2.663, 10.258, 23.476], [9.612, 1.455, 17.873], [1.351, 5.056, 17.908], [2.707, 1.513, 21.521], [1.543, 3.159, 19.72], [2.705, 8.512, 21.516], [4.231, 1.204, 17.321], [5.104, 10.257, 23.526], [5.102, 6.755, 23.528], [9.379, 3.268, 19.584], [5.596, 6.801, 18.064], [1.293, 10.263, 22.003], [2.929, 1.543, 19.442], [7.956, 5.009, 21.524], [10.353, 6.759, 23.529], [0.36, 2.985, 15.764], [7.911, 6.763, 23.479], [4.4, 8.504, 17.818], [6.546, 3.257, 22.003], [8.09, 1.6, 19.396], [1.296, 3.263, 22.005], [9.423, 8.739, 17.77], [9.304, 6.729, 19.358], [7.957, 1.512, 21.522], [6.779, 10.28, 19.871], [7.914, 3.26, 23.48], [2.903, 5.05, 19.264], [3.955, 8.506, 23.102], [9.206, 8.51, 23.107], [8.113, 4.876, 19.433], [6.542, 6.757, 22.004], [9.209, 5.009, 23.108], [2.661, 6.762, 23.472], [3.96, 1.507, 23.104], [1.459, 8.531, 17.946], [0.156, 3.276, 17.944], [6.544, 10.258, 22.003], [0.177, 8.512, 21.717], [4.069, 10.322, 19.584], [6.909, 3.242, 19.987], [8.127, 2.243, 14.378], [4.258, 5.213, 17.588], [9.209, 1.512, 23.108], [2.952, 8.442, 19.36], [0.179, 1.516, 21.717], [2.706, 5.007, 21.519], [1.291, 6.761, 22.0], [7.168, 6.717, 16.497], [6.602, 1.613, 17.948], [0.177, 5.011, 21.715], [7.315, 0.085, 13.774], [6.684, 4.749, 17.972], [9.535, 3.276, 14.577], [6.829, 3.432, 14.008], [8.87, 4.872, 15.02], [8.334, 8.129, 16.341], [3.127, 3.001, 16.085], [8.091, 9.401, 15.241], [5.258, 6.454, 12.102], [1.854, 3.758, 14.965], [10.24, 6.083, 14.611], [1.735, 1.339, 17.665], [4.061, 3.202, 19.15], [3.416, 9.662, 13.519], [6.904, 8.727, 17.864], [7.723, 5.028, 16.378], [5.346, 9.941, 13.946], [7.722, 7.287, 12.084], [6.346, 3.875, 15.684], [4.084, 6.724, 19.58]]}, "structure_after_r2SCAN": {"cell_angstrom": [10.5, 10.5, 29.0], "elements": "O O O O O Si Si Si Si O Si Si O O O O O O O O Si Si O O Si Si O O O O Si O O Si Si O O Si O O Si Si Si Si O Si O O O O O O Si Si O O O Si O O O O O Si O O O O O Si O O Hf O Hf Hf Hf Hf O O O O O O O O O O O Hf O O O O O O O O O O O O O O Hf Hf Hf O O O O O Hf Hf Hf O O O O O Hf Hf Hf Hf Hf Hf O Hf O Hf Hf O O O O O Hf Hf O O Hf O O O Eu O Al Al O Al O O O Al Al O O Eu O Al O O O O", "tags": "01101001111001001110010101100011110000111111101110000111000000000011100122111121112121122122212112121221121221212121121212212222112211112122211211111111111111111111", "positions_angstrom": [[1.5, 6.109, 8.802], [9.899, 1.589, 11.989], [0.988, 9.974, 11.595], [9.453, 1.032, 5.475], [10.101, 7.151, 13.074], [4.208, 8.184, 6.48], [9.647, 2.476, 6.27], [9.258, 7.758, 11.89], [1.968, 9.849, 10.296], [3.546, 9.618, 10.757], [7.562, 4.095, 9.792], [3.072, 6.487, 8.668], [7.533, 4.379, 8.171], [10.086, 3.935, 12.888], [8.498, 3.562, 5.856], [2.8, 2.696, 7.794], [2.003, 0.954, 9.92], [1.214, 3.338, 10.956], [3.019, 5.08, 11.914], [9.347, 2.106, 7.833], [7.524, 4.675, 6.585], [10.175, 3.174, 11.5], [7.769, 8.031, 7.914], [2.981, 7.675, 12.647], [6.704, 9.218, 7.943], [0.418, 7.347, 9.103], [9.053, 9.456, 12.054], [3.265, 4.152, 5.71], [8.193, 6.123, 6.2], [9.105, 8.671, 5.674], [2.593, 3.537, 11.856], [3.867, 2.72, 11.12], [9.359, 0.334, 9.912], [5.433, 2.305, 11.374], [9.963, 10.041, 5.986], [0.976, 9.902, 5.467], [5.645, 8.907, 6.758], [2.952, 1.328, 8.658], [5.647, 0.65, 11.186], [2.35, 3.003, 13.344], [6.758, 6.039, 11.881], [3.668, 6.555, 11.749], [9.984, 0.112, 11.382], [2.854, 1.512, 16.219], [9.914, 7.368, 10.402], [2.338, 2.895, 6.237], [5.819, 2.435, 12.923], [3.62, 6.811, 10.135], [7.086, 5.512, 10.373], [3.351, 7.867, 7.833], [0.69, 3.065, 6.105], [9.98, 10.101, 7.608], [4.397, 5.188, 6.348], [4.925, 10.229, 10.068], [5.897, 9.154, 9.384], [7.058, 4.856, 12.89], [5.934, 4.643, 6.145], [2.359, 10.478, 6.082], [3.961, 5.355, 7.916], [3.424, 9.337, 5.66], [2.252, 0.192, 7.714], [2.692, 1.472, 5.487], [4.458, 0.77, 8.922], [8.807, 7.499, 6.807], [10.143, 7.243, 7.67], [4.354, 6.725, 5.733], [1.33, 8.701, 9.368], [9.034, 3.612, 10.384], [6.449, 2.977, 10.281], [9.003, 0.622, 8.39], [7.481, 0.161, 7.96], [1.324, 5.462, 14.732], [3.956, 5.107, 22.855], [5.106, 3.356, 23.28], [8.171, 8.642, 19.216], [5.193, 3.456, 17.204], [0.261, 6.948, 17.767], [0.182, 10.376, 18.102], [10.356, 3.366, 23.284], [1.529, 10.446, 19.622], [6.775, 6.913, 19.534], [1.579, 6.881, 19.585], [2.664, 3.364, 23.231], [9.883, 7.148, 15.927], [5.426, 5.108, 21.466], [9.154, 4.776, 17.391], [9.305, 10.366, 19.54], [5.425, 8.609, 21.464], [10.352, 10.365, 23.279], [5.571, 10.366, 17.988], [7.911, 10.363, 23.229], [7.953, 8.613, 21.272], [5.427, 1.611, 21.461], [2.523, 0.428, 15.137], [2.661, 10.361, 23.226], [9.613, 1.558, 17.677], [1.323, 5.156, 17.724], [2.705, 1.616, 21.271], [1.544, 3.261, 19.507], [2.703, 8.615, 21.267], [4.231, 1.308, 17.124], [5.103, 10.36, 23.276], [5.101, 6.858, 23.279], [9.372, 3.362, 19.398], [5.582, 6.89, 17.848], [1.291, 10.366, 21.753], [2.936, 1.637, 19.232], [7.954, 5.112, 21.274], [10.352, 6.862, 23.28], [0.37, 3.078, 15.614], [7.909, 6.866, 23.23], [4.415, 8.602, 17.618], [6.545, 3.36, 21.754], [8.095, 1.695, 19.168], [1.295, 3.366, 21.756], [9.44, 8.832, 17.578], [9.29, 6.822, 19.128], [7.956, 1.615, 21.273], [6.775, 10.368, 19.634], [7.913, 3.363, 23.231], [2.897, 5.151, 19.043], [3.954, 8.609, 22.852], [9.204, 8.612, 22.857], [8.102, 4.967, 19.213], [6.541, 6.859, 21.755], [9.207, 5.112, 22.858], [2.66, 6.864, 23.222], [3.959, 1.609, 22.855], [1.47, 8.641, 17.732], [0.147, 3.378, 17.778], [6.542, 10.361, 21.754], [0.176, 8.615, 21.467], [4.07, 10.424, 19.351], [6.897, 3.334, 19.741], [8.136, 2.326, 14.235], [4.245, 5.308, 17.39], [9.208, 1.615, 22.858], [2.961, 8.555, 19.131], [0.177, 1.618, 21.468], [2.705, 5.11, 21.269], [1.29, 6.864, 21.751], [7.171, 6.805, 16.303], [6.601, 1.695, 17.738], [0.175, 5.114, 21.465], [7.279, 0.15, 13.607], [6.65, 4.877, 17.789], [9.541, 3.35, 14.442], [6.824, 3.486, 13.891], [8.886, 4.948, 14.869], [8.337, 8.203, 16.168], [3.132, 3.116, 15.918], [8.168, 9.472, 15.053], [5.253, 6.535, 12.082], [1.855, 3.847, 14.81], [10.262, 6.143, 14.486], [1.731, 1.468, 17.49], [4.049, 3.307, 18.953], [3.342, 9.666, 13.458], [6.922, 8.838, 17.623], [7.712, 5.114, 16.2], [5.309, 9.957, 13.937], [7.704, 7.353, 12.01], [6.346, 3.951, 15.541], [4.069, 6.826, 19.352]]}, "run_times": ["melt and quench of 2 cells with the learned potential PET-MAD, 64 runs (164 atoms): 3,118 to 6,490 s each on 4 vCPUs (AMD EPYC).", "r²SCAN relaxation in VASP, 128 runs (164 atoms): 824 to 10,440 s each on 16 vCPUs (AMD EPYC, Intel Xeon).", "HSE06 single point in VASP, 4 runs (164 atoms): 1,146 to 2,116 s each on 16 vCPUs (AMD EPYC)."]}